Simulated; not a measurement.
{"material": "rutile TiO₂ with 1 Lu for Ti and 1 Ta for Ti in 8 formula units, in the lowest arrangement found, stress-free", "wanted": "its energy against competing phases", "series": ["rutile TiO₂ with 1 M for Ti and 1 Ta for Ti in 8 formula units, in the lowest arrangement found, stress-free: M changes", "rutile TiO₂ with 1 Lu for Ti in 8 formula units, made neutral, in the lowest arrangement found, stress-free: what makes it neutral changes", "rutile TiO₂ with 1 Lu for Ti and 1 M for Ti in 8 formula units, in the lowest arrangement found, stress-free: M changes", "rutile TiO₂ with n times 1 Lu for Ti and 1 Ta for Ti, in the lowest arrangement found, stress-free: the share changes"], "method": "Plane-wave PAW DFT in VASP 6.6.1 (a patched build, r10 and r13), at 0 K and without spin, in a neutral periodic cell, Ti₆LuTaO₁₆. It has a cutoff of 600 eV, mostly the GW potentials, a correction for Pulay stress, and 16 k-points, moved a quarter of a step off Γ. The 4f shell of Lu is held in the core. The learned potential PET-MAD relaxed all 4 distinct arrangements of the added and missing atoms. It then searched for distortions from 37 shaken starts, and PBEsol relaxed its lowest 3 minima and went on from the lowest. As the cell repeats, its added Lu and Ta atoms form endless rows of sites under 4.7 Å apart. Each functional relaxed the atoms and the lattice itself, and went on downhill wherever a vibration at Γ was unstable, alone or with a strain, whose stiffness was taken from the learned potential. So only distortions with this cell's period were tried. Each other phase has its own search and relaxations, in a cell and on a k-mesh of its own. The α-PbO₂-type cell had no test of its vibrations in DFT. Since the functionals then had different forms of the α-PbO₂-type cell, r²SCAN+rVV10, PBEsol and the LDA each relaxed another functional's form too. That gave no minimum of this phase over 0.5 meV per formula unit below the one that each functional already had, which may be such a form itself. HSE06's energies are for the r²SCAN+rVV10 structures, as PBEsol's on a fine k-mesh plus the hybrid's change from it on a coarse one.", "definitions": "A formula unit is that of the undoped host, TiO₂, with its share of any added or missing atoms. Energies have no zero-point or thermal part, and no surfaces. A cell's framework is the bonds of the cations on Ti's sites, up to 1.3 times each one's mean length. The cell counts as its phase while it keeps most of the ideal framework's bonds, gains few others, and keeps roughly its shape, so it may be tilted, distorted, or rebuilt around a dopant. Coordinations are Hoppe's effective ones.", "known_errors": ["Against measurements, where the first method is judged by marks that were set beforehand.", "The enthalpy from undoped rutile to anatase, brookite and α-PbO₂-type TiO₂, in r²SCAN+rVV10, PBEsol, the LDA and HSE06: 3 changes are off by 169%, 287%, 240% and 305% of their mean size (mark 50%); the sign is right in 0, 0, 0 and 0 of 3 (mark 100%). That misses.", "Every method here puts undoped anatase, brookite and α-PbO₂-type TiO₂ below rutile, though all three are measured to lie above it.", "In four cases, finer k-meshes moved these energies by up to 1.5 meV per formula unit (6% of that difference), and HSE06's by up to 4 meV (1% of that one).", "A doped cell is one arrangement, and not an average over them. So the arrangement, and the cell's shape, can decide the sign of a change, and of a trend with the share.", "The learned potential slightly favours polar forms. Of the first 135 cells that were searched again from another seed, two ended lower, by 1 and 4 meV per formula unit. "], "doubts": ["Some of these results are doubtful; see the notes after them."], "the anatase phase's energy over the rutile one's, in meV per formula unit": {"r²SCAN+rVV10": 2.8, "PBEsol": -56.2, "LDA": -32.0, "HSE06": -84.1, "methods_agree_on_the_sign": "no"}, "the α-PbO₂-type phase's energy over the rutile one's, in meV per formula unit": {"r²SCAN+rVV10": -58.9, "PBEsol": -48.5, "LDA": -84.1, "HSE06": -37.5, "methods_agree_on_the_sign": "yes"}, "changes": {"from": "rutile TiO₂, stress-free", "the anatase phase's energy over the rutile one's, in meV per formula unit": {"r²SCAN+rVV10": 7.1, "PBEsol": 6.6, "LDA": 2.6, "HSE06": 7.2, "methods_agree_on_the_sign": "yes"}, "the α-PbO₂-type phase's energy over the rutile one's, in meV per formula unit": {"r²SCAN+rVV10": -32.3, "PBEsol": -26.1, "LDA": -55.6, "HSE06": -31.3, "methods_agree_on_the_sign": "yes"}}, "each_phase_in_r²SCAN+rVV10": {"rutile": {"space_group": "Cm", "a_b_c_A": [4.663, 4.663, 3.02], "volume_per_formula_unit_A3": 32.82, "mean_bond_A_and_coordination": {"Ti": [1.95, 5.6], "Lu": [2.14, 6.0], "Ta": [1.98, 5.9]}, "framework's_bonds": {"ideal": 48, "lost": 0, "new": 0}, "largest_shift_from_an_ideal_site_A": 0.22, "HSE06_gap_eV": 3.59}, "anatase": {"space_group": "P2", "a_b_c_A": [3.831, 3.831, 9.784], "volume_per_formula_unit_A3": 35.91, "mean_bond_A_and_coordination": {"Ti": [1.955, 5.9], "Lu": [2.119, 5.8], "Ta": [1.956, 5.6]}, "framework's_bonds": {"ideal": 48, "lost": 0, "new": 0}, "largest_shift_from_an_ideal_site_A": 0.19, "HSE06_gap_eV": 3.65}, "α-PbO₂-type": {"space_group": "C2", "a_b_c_A": [4.636, 5.549, 4.962], "volume_per_formula_unit_A3": 31.91, "mean_bond_A_and_coordination": {"Ti": [1.935, 5.4], "Ta": [1.988, 5.6], "Lu": [2.157, 5.8]}, "framework's_bonds": {"ideal": 48, "lost": 0, "new": 0}, "largest_shift_from_an_ideal_site_A": 0.28, "HSE06_gap_eV": 4.46}}, "notes_on_the_results": {"doubts": ["The α-PbO₂-type cell ends in another form in the LDA than in r²SCAN+rVV10 and PBEsol, so their values are for different structures, in which some distances differ by about 0.7 Å or more, even at one volume.", "The α-PbO₂-type cell is partly rebuilt, since in the LDA its framework has 4 bonds that the ideal phase lacks.", "The functionals end in different forms of the α-PbO₂-type cell, whose framework's bonds number 48 in r²SCAN+rVV10, 48 in PBEsol and 52 in the LDA."]}, "run_times": ["a search with the learned potential PET-MAD, 3 runs (24 atoms): 74 to 244 s each on 16 vCPUs (AMD EPYC).", "PBEsol relaxation in VASP, 15 runs (24 atoms): 56 to 1,128 s each on 16 vCPUs (AMD EPYC, Intel Xeon).", "PBEsol forces on displaced atoms in VASP, 11 runs (24 atoms): 677 to 1,290 s each on 16 vCPUs (AMD EPYC, Intel Xeon).", "r²SCAN+rVV10 relaxation in VASP, 4 runs (24 atoms): 377 to 1,239 s each on 16 vCPUs (AMD EPYC, Intel Xeon).", "PBEsol permittivity and Born charges by perturbation theory in VASP, 3 runs (24 atoms): 930 to 1,801 s each on 16 vCPUs (AMD EPYC).", "r²SCAN+rVV10 forces on displaced atoms in VASP, 7 runs (24 atoms): 780 to 1,149 s each on 16 vCPUs (AMD EPYC, Intel Xeon).", "LDA relaxation in VASP, 5 runs (24 atoms): 430 to 560 s each on 16 vCPUs (AMD EPYC).", "LDA forces on displaced atoms in VASP, 6 runs (24 atoms): 336 to 831 s each on 16 vCPUs (AMD EPYC, Intel Xeon).", "r²SCAN+rVV10 relaxation under constant forces in VASP, 6 runs (24 atoms): 1,129 to 1,943 s each on 16 vCPUs (AMD EPYC, Intel Xeon).", "r²SCAN+rVV10 levels on a fine mesh in VASP (24 atoms): 492 s on 16 vCPUs (AMD EPYC).", "PBEsol relaxation under constant forces in VASP, 2 runs (24 atoms): 437 to 807 s each on 16 vCPUs (AMD EPYC).", "PBEsol levels on a fine mesh in VASP, 4 runs (24 atoms): 386 to 537 s each on 16 vCPUs (AMD EPYC).", "LDA permittivity and Born charges by perturbation theory in VASP (24 atoms): 1,565 s on 16 vCPUs (AMD EPYC).", "LDA relaxation under constant forces in VASP, 2 runs (24 atoms): 502 to 862 s each on 16 vCPUs (AMD EPYC).", "LDA levels on a fine mesh in VASP (24 atoms): 286 s on 16 vCPUs (Intel Xeon).", "HSE06 single point in VASP, 3 runs (24 atoms): 1,632 to 2,636 s each on 32 vCPUs (AMD EPYC).", "dielectric-dependent hybrid single point in VASP (24 atoms): 843 s on 32 vCPUs (AMD EPYC).", "a search with the learned potential PET-MAD (24 atoms): 93 s on 32 vCPUs (AMD EPYC)."]}